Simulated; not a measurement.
{"material": "amorphous SiO₂/largely crystalline HfO₂ with an oxide layer of 75% Ag and 25% Ti", "family": "dipole layers between amorphous silica and largely crystalline hafnia", "design": {"dopant": "Ag", "codopant": "Ti", "share": 25}, "added_cations_1e14_per_cm2": {"Ag": 5.44, "Ti": 1.81}, "method": "Learned potentials made this structure. NEP89 quenched the two films, and PET-MAD relaxed them, and then, with every mass set to 25 u, melted the middle of the stack at 5000 K, held it at 3200 K for 4.5 ps, cooled it to 1400 K in 9 ps and then to 100 K, and relaxed it. r²SCAN at 500 eV (PAW, Γ point, dipole correction) then relaxed it for up to 12 steps, towards 0.12 eV/Å. Atoms tagged 0 stayed where the potentials put them, and those tagged 2 moved as one body. The undoped stacks' and crystalline oxides' values were calculated beforehand in the DFT code, with the same PAW files. A threshold shift is the vacuum step of a blank, which is the same stack with a layer of HfO₂, less this stack's.", "check_against_measurements": "This method missed its check: for six elements, differences between mean shifts were 0.32 V off, where 0.25 was allowed and predicting no change gives 0.44. That supports a large change's direction, and not its size. The other quantities are unchecked. No measured shift was compared for Ag. Measured with Ti alone, in other stacks: about +0.25 V for 1 nm of its oxide (Maeng et al., Applied Physics Letters 96, 082905, 2010).", "limits": "There is no silicon channel, gate metal or fixed charge, and the layer was put at the interface by hand. The potentials have no explicit long-range electrostatics. PET-MAD's energies favour large dipoles more than r²SCAN's do, so it probably exaggerates differences between layers. The slab's free faces can set its gap. The melt's height is fixed by an assumed volume for each oxide, which the added thickness mostly repeats.", "note": "This is one small glass. Its step scatters from glass to glass by 0.6 to 1.2 V, depending on the layer, so only the mean of many is a prediction. A state's shares are as the DFT code divides it among the atoms, and another division would give other shares.", "zero_of_the_shifts": "The blank only adds HfO₂ to HfO₂, which should shift nothing, yet its vacuum step lies 0.26 ± 0.05 V from that of the stack with no layer, for an unknown cause. So the zero of these shifts is unsure by about that much, and those from the blank were mostly more negative than the measured ones.", "threshold_shift_of_all_cells_V": {"mean": -0.882, "standard_error": 0.079, "cells": 122, "mean_from_the_stack_with_no_layer": -0.603}, "r2SCAN": {"vacuum_step_hafnia_less_silica_eV": -0.413, "slab_gap_eV": 1.993, "highest_filled_state_shares": {"Si": 0.02, "O": 0.34, "Hf": 0.0, "Ag": 0.62, "Ti": 0.01}, "lowest_empty_state_shares": {"Si": 0.02, "O": 0.19, "Hf": 0.0, "Ag": 0.04, "Ti": 0.74}, "threshold_shift_V": -0.208, "largest_force_left_eV_per_angstrom": 0.072, "dopants": {"Ag": {"effective_coordination_number": 2.83, "oxygen_bond_angstrom": 2.272, "share_of_its_oxygens_on_Si": 0.86, "share_of_its_oxygens_on_Hf": 0.36}, "Ti": {"effective_coordination_number": 4.51, "oxygen_bond_angstrom": 1.905, "share_of_its_oxygens_on_Si": 0.89, "share_of_its_oxygens_on_Hf": 0.11}}, "Si_O_Si_bridges": 40, "oxygens_on_one_Si": 16, "O_O_bonds": 0}, "structure_from_the_learned_potentials": {"cell_angstrom": [10.5, 10.5, 29.0], "elements": "Si O O Si Si O O O O Si O O O Si O Si O Si O O O O Si O Si Si Si Si O O Si O O O Si Si Si Si O O O O Si O O O Si O O O O O O O O Si O O O O O O O O O Si O Si O Si O Si O O O Hf O O Hf O Hf Hf Hf O O Hf Hf O Hf O O O Hf O Hf O O O O O Hf Hf O O Hf O Hf O O O O O O Hf Hf O O Hf O O O O O Hf O Hf O O O Hf O Hf O O O Hf Hf O O Hf O O O O O O Ag O Ag O Ti O O Ag Ti O Ag Ag Ag", "tags": "011110101110101011011100011100110011010010000101001111111101111000100001212211212121211222211211112122212211112111122122121122222212211212112121111111111111111", "positions_angstrom": [[6.169, 8.598, 8.651], [9.12, 10.438, 16.155], [9.658, 3.111, 9.88], [8.54, 9.507, 10.127], [9.348, 2.97, 13.662], [3.147, 6.063, 6.891], [1.324, 4.541, 10.565], [7.966, 6.501, 6.148], [5.472, 8.226, 10.079], [10.303, 0.392, 15.163], [5.062, 3.857, 11.155], [3.481, 0.656, 8.311], [10.201, 3.424, 12.36], [1.668, 5.991, 7.582], [7.454, 9.421, 11.343], [1.436, 3.488, 6.282], [10.258, 6.315, 13.968], [4.126, 8.518, 16.331], [7.749, 8.847, 8.842], [2.642, 9.183, 15.974], [4.984, 1.269, 10.345], [1.121, 6.895, 11.679], [9.06, 3.06, 6.628], [9.16, 4.525, 7.272], [2.323, 1.757, 8.499], [10.323, 4.13, 10.93], [4.117, 2.594, 10.774], [1.97, 6.052, 10.572], [2.502, 4.258, 5.269], [5.231, 5.897, 5.491], [9.006, 6.864, 10.069], [0.37, 9.56, 14.401], [0.892, 1.212, 9.02], [1.892, 6.64, 9.061], [6.542, 8.039, 11.318], [9.425, 5.471, 15.105], [6.396, 6.218, 6.635], [1.21, 6.498, 13.27], [6.425, 4.864, 7.572], [9.197, 1.808, 7.661], [1.228, 0.92, 15.836], [5.918, 7.503, 7.491], [6.14, 3.351, 6.996], [2.119, 2.193, 6.946], [5.834, 2.175, 8.065], [3.057, 2.805, 9.523], [3.899, 4.96, 5.919], [6.006, 7.646, 12.75], [10.445, 3.09, 5.688], [4.702, 3.563, 6.246], [7.811, 5.521, 14.844], [2.854, 10.215, 13.536], [9.472, 5.496, 10.818], [2.05, 7.677, 13.97], [5.806, 2.492, 14.975], [1.951, 9.231, 14.424], [3.209, 2.728, 12.158], [9.097, 0.499, 9.928], [7.493, 2.953, 6.113], [3.456, 5.875, 11.166], [7.485, 6.824, 10.695], [9.637, 8.325, 10.447], [0.097, 1.148, 17.997], [9.209, 6.753, 8.479], [0.376, 6.528, 6.661], [5.028, 0.92, 8.73], [9.87, 3.885, 14.906], [9.854, 1.72, 9.144], [5.696, 10.062, 8.23], [9.309, 6.097, 7.031], [1.32, 4.409, 7.642], [4.184, 5.459, 15.591], [7.397, 10.239, 21.913], [5.544, 4.858, 16.272], [2.143, 2.504, 23.679], [5.647, 3.875, 22.203], [2.763, 4.879, 16.084], [0.438, 9.092, 18.052], [3.899, 6.459, 23.306], [2.238, 8.779, 20.103], [2.147, 3.874, 22.206], [5.652, 10.091, 18.34], [9.146, 9.125, 22.206], [7.403, 8.857, 18.116], [5.65, 5.313, 23.73], [7.339, 2.226, 19.587], [0.465, 7.798, 19.628], [7.395, 7.713, 21.722], [0.399, 6.46, 23.306], [0.394, 7.712, 21.722], [9.147, 7.755, 23.679], [5.58, 8.866, 20.013], [1.812, 0.097, 17.744], [5.648, 0.064, 23.729], [2.344, 4.679, 18.236], [5.597, 1.053, 19.816], [9.36, 6.451, 19.525], [9.124, 3.678, 20.049], [2.144, 7.754, 23.681], [9.776, 5.849, 16.612], [2.146, 9.124, 22.207], [7.398, 6.46, 23.305], [3.892, 7.712, 21.723], [3.838, 0.612, 17.953], [0.397, 1.211, 23.304], [0.397, 10.238, 21.916], [0.292, 2.38, 19.593], [7.32, 6.083, 18.089], [1.994, 1.113, 19.558], [3.992, 5.934, 18.173], [0.393, 2.462, 21.72], [4.693, 4.925, 14.025], [1.858, 6.365, 19.28], [9.044, 4.918, 18.27], [7.423, 7.487, 19.572], [9.147, 0.063, 23.729], [3.89, 2.462, 21.72], [5.711, 4.854, 18.459], [0.398, 4.989, 21.916], [2.148, 0.062, 23.73], [2.173, 3.613, 20.047], [5.644, 2.505, 23.675], [5.67, 6.35, 19.931], [3.864, 7.394, 19.632], [2.15, 5.312, 23.731], [3.897, 1.211, 23.304], [9.144, 2.505, 23.675], [3.897, 4.988, 21.916], [5.644, 7.755, 23.677], [9.147, 3.876, 22.204], [5.695, 3.597, 20.078], [7.398, 1.212, 23.302], [3.896, 10.238, 21.916], [9.048, 1.128, 19.857], [4.249, 7.083, 15.587], [5.646, 9.126, 22.205], [3.829, 2.056, 19.593], [7.392, 2.464, 21.719], [3.949, 3.402, 18.145], [9.04, 10.252, 18.306], [9.148, 5.314, 23.729], [9.152, 8.929, 20.038], [7.398, 4.991, 21.914], [4.072, 8.504, 17.952], [0.422, 3.885, 18.123], [7.448, 3.582, 18.06], [1.864, 2.971, 15.512], [2.086, 5.118, 13.338], [7.09, 4.636, 11.524], [5.427, 9.44, 16.105], [3.622, 4.553, 12.447], [9.701, 1.443, 14.059], [7.774, 3.288, 13.413], [4.504, 9.033, 13.057], [6.413, 4.072, 14.632], [7.275, 0.852, 17.997], [7.067, 0.763, 15.52], [6.891, 7.712, 15.032], [4.152, 1.288, 14.293]]}, "structure_after_r2SCAN": {"cell_angstrom": [10.5, 10.5, 29.0], "elements": "Si O O Si Si O O O O Si O O O Si O Si O Si O O O O Si O Si Si Si Si O O Si O O O Si Si Si Si O O O O Si O O O Si O O O O O O O O Si O O O O O O O O O Si O Si O Si O Si O O O Hf O O Hf O Hf Hf Hf O O Hf Hf O Hf O O O Hf O Hf O O O O O Hf Hf O O Hf O Hf O O O O O O Hf Hf O O Hf O O O O O Hf O Hf O O O Hf O Hf O O O Hf Hf O O Hf O O O O O O Ag O Ag O Ti O O Ag Ti O Ag Ag Ag", "tags": "011110101110101011011100011100110011010010000101001111111101111000100001212211212121211222211211112122212211112111122122121122222212211212112121111111111111111", "positions_angstrom": [[6.169, 8.598, 8.651], [9.224, 10.62, 16.147], [9.716, 3.124, 9.875], [8.54, 9.516, 10.124], [9.411, 3.096, 13.673], [3.147, 6.063, 6.891], [1.385, 4.578, 10.584], [7.966, 6.501, 6.148], [5.492, 8.21, 10.077], [10.414, 0.541, 15.152], [5.08, 3.913, 11.063], [3.481, 0.656, 8.311], [10.251, 3.499, 12.356], [1.668, 5.991, 7.582], [7.46, 9.425, 11.338], [1.436, 3.488, 6.282], [10.314, 6.432, 13.902], [4.242, 8.717, 16.277], [7.749, 8.847, 8.842], [2.731, 9.325, 15.947], [4.984, 1.29, 10.342], [1.184, 6.98, 11.652], [9.06, 3.06, 6.628], [9.16, 4.525, 7.272], [2.323, 1.757, 8.499], [10.376, 4.164, 10.914], [4.135, 2.635, 10.757], [2.017, 6.093, 10.576], [2.502, 4.258, 5.269], [5.231, 5.897, 5.491], [9.021, 6.882, 10.071], [0.458, 9.703, 14.394], [0.892, 1.212, 9.02], [1.892, 6.64, 9.061], [6.552, 8.037, 11.328], [9.491, 5.62, 15.062], [6.396, 6.218, 6.635], [1.281, 6.61, 13.246], [6.425, 4.864, 7.572], [9.197, 1.808, 7.661], [1.333, 1.082, 15.815], [5.918, 7.503, 7.491], [6.14, 3.351, 6.996], [2.119, 2.193, 6.946], [5.834, 2.175, 8.065], [3.049, 2.81, 9.52], [3.899, 4.96, 5.919], [6.016, 7.663, 12.761], [10.445, 3.09, 5.688], [4.702, 3.563, 6.246], [7.877, 5.675, 14.808], [2.934, 10.335, 13.513], [9.53, 5.527, 10.792], [2.107, 7.793, 13.952], [5.858, 2.634, 14.988], [2.034, 9.351, 14.404], [3.283, 2.801, 12.17], [9.079, 0.514, 9.921], [7.493, 2.953, 6.113], [3.514, 5.939, 11.139], [7.514, 6.83, 10.72], [9.65, 8.349, 10.431], [0.214, 1.385, 17.969], [9.209, 6.753, 8.479], [0.376, 6.528, 6.661], [5.028, 0.92, 8.73], [9.926, 4.028, 14.903], [9.854, 1.72, 9.144], [5.696, 10.062, 8.23], [9.309, 6.097, 7.031], [1.32, 4.409, 7.642], [4.259, 5.644, 15.552], [7.504, 10.504, 21.87], [5.617, 5.058, 16.247], [2.25, 2.769, 23.635], [5.754, 4.14, 22.16], [2.837, 5.077, 16.056], [0.524, 9.316, 18.01], [4.006, 6.724, 23.263], [2.348, 9.062, 20.027], [2.254, 4.139, 22.162], [5.755, 10.347, 18.312], [9.253, 9.39, 22.162], [7.498, 9.101, 18.071], [5.757, 5.579, 23.686], [7.443, 2.484, 19.544], [0.568, 8.043, 19.595], [7.503, 7.978, 21.678], [0.506, 6.726, 23.263], [0.501, 7.978, 21.678], [9.254, 8.02, 23.636], [5.683, 9.128, 19.975], [1.912, 0.299, 17.767], [5.756, 0.329, 23.685], [2.441, 4.929, 18.218], [5.703, 1.306, 19.775], [9.468, 6.712, 19.464], [9.221, 3.939, 20.002], [2.251, 8.019, 23.638], [9.861, 6.057, 16.545], [2.253, 9.39, 22.164], [7.506, 6.725, 23.262], [3.999, 7.978, 21.679], [3.937, 0.837, 17.927], [0.504, 1.476, 23.26], [0.504, 10.503, 21.872], [0.393, 2.635, 19.551], [7.419, 6.335, 18.051], [2.095, 1.374, 19.535], [4.082, 6.175, 18.145], [0.5, 2.727, 21.676], [4.752, 5.047, 14.01], [1.963, 6.622, 19.26], [9.139, 5.165, 18.235], [7.524, 7.742, 19.53], [9.254, 0.328, 23.686], [3.998, 2.727, 21.676], [5.809, 5.111, 18.428], [0.506, 5.254, 21.873], [2.255, 0.328, 23.686], [2.283, 3.871, 20.007], [5.751, 2.77, 23.631], [5.77, 6.609, 19.889], [3.966, 7.646, 19.593], [2.257, 5.577, 23.687], [4.004, 1.476, 23.261], [9.251, 2.77, 23.632], [4.004, 5.254, 21.872], [5.752, 8.02, 23.634], [9.254, 4.141, 22.16], [5.802, 3.852, 20.034], [7.505, 1.477, 23.259], [4.003, 10.503, 21.872], [9.153, 1.388, 19.819], [4.355, 7.267, 15.544], [5.754, 9.391, 22.161], [3.932, 2.305, 19.559], [7.5, 2.73, 21.675], [4.046, 3.643, 18.108], [9.14, 10.496, 18.283], [9.255, 5.579, 23.686], [9.253, 9.186, 19.997], [7.505, 5.256, 21.87], [4.235, 8.724, 17.896], [0.525, 4.135, 18.085], [7.55, 3.832, 18.007], [1.958, 3.139, 15.524], [2.159, 5.226, 13.316], [7.111, 4.625, 11.566], [5.523, 9.652, 15.995], [3.685, 4.631, 12.43], [9.791, 1.575, 14.049], [7.833, 3.402, 13.438], [4.6, 9.152, 13.067], [6.479, 4.211, 14.657], [7.38, 1.102, 17.959], [7.214, 0.968, 15.474], [7.0, 7.844, 15.138], [4.232, 1.367, 14.369]]}, "run_times": ["melt and quench of 2 cells with the learned potential PET-MAD, 64 runs (159 atoms): 2,038 to 5,096 s each on 4 vCPUs (AMD EPYC, Intel Xeon).", "r²SCAN relaxation, 122 runs (159 atoms): 91 to 1,051 s each on 16 vCPUs (AMD EPYC, Intel Xeon).", "HSE06 single point, 4 runs (159 atoms): 439 to 852 s each on 16 vCPUs (AMD EPYC, Intel Xeon)."]}